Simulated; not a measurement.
{"formula": "Sc2Pt2Sn", "space_group": "C2/c", "property": "electric field gradients and quadrupole couplings", "method": {"name": "r²SCAN", "program": "dft", "known_error": "These runs use's own PAW data, which differ from the ground state's."}, "notes": ["The gradients are for atoms at rest. Vzz is the tensor's principal value of largest size. A coupling is the size of eQVzz/h, for the isotope's tabulated quadrupole moment Q (Stone, IAEA, INDC(NDS)-0833, 2021).", "Spin–orbit coupling is left out, which can move the gradients at and beside Pt and Sn. In our tests it moved some heavy elements' by next to nothing, and Bi's in Bi₂Se₃ by over half.", "We haven't compared a gradient at Pt with measurement, so the known error doesn't cover it."], "caution": "Some of these results are doubtful; see the notes after them.", "values": {"sites": {"Sc": {"Vzz_1e21_V_per_m2": -1.48, "asymmetry": 0.78, "isotope": "45Sc", "quadrupole_coupling_size_MHz": 7.88, "highest_NQR_line_MHz": 1.58}, "Pt": {"Vzz_1e21_V_per_m2": 32.9, "asymmetry": 0.26, "Vzz_axis": "at 87° to its shortest bond (to Pt)"}, "Sn": {"Vzz_1e21_V_per_m2": -3.0, "asymmetry": 0.02}}}, "structure": {"cell": {"a": 9.777, "b": 5.254, "c": 7.858, "beta": 107.64}, "sites": [["Sc", "8f", 0.1584, 0.1632, 0.1526], ["Pt", "8f", 0.1316, 0.3663, 0.4957], ["Sn", "4e", 0, 0.7237, 0.25]], "relaxed_in": "r²SCAN", "starting_structure": "a calculated one from the Alexandria database"}, "ground_state": {"method": "r²SCAN", "program": "dft", "energy_above_hull_meV_per_atom": 113, "magnetic_order": "none"}, "notes_on_the_results": {"notes": ["By Löwdin's projections in the DFT code, Pt's d orbitals hold 9.04 electrons, and dxy + dx²−y² − (dxz + dyz)/2 − dz² is −0.05, with z along the axis of Vzz. These counts move charge from anions to cations, so they compare only between sites with like neighbours, and to about 0.03 electron. A positive imbalance makes Vzz more positive, but uneven p orbitals, which aren't counted, often outweigh it.", "The gradient at Pt is what is left of large parts that cancel.", "At Sc and Sn, a coarser mesh of k-points may change the gradient by up to a quarter, or by 0.04 × 10²¹ V/m² where it is small.", "The remaining notes are on the crystal's structure and ground state.", "Another structure of this formula, one built by analogy with a form of Sc₂Ni₂Sn, in space group P4/mbm, lies 79 meV per atom below the crystal."]}, "run_times": {"this_property": ["r²SCAN single point with electric field gradients (10 atoms, 2,304 k-points): 2.1 min on 16 vCPUs (Intel Xeon).", "r²SCAN single point with electric field gradients on a coarser k-mesh as a check (10 atoms, 1,008 k-points): 3.1 min on 4 vCPUs (Intel Xeon).", "r²SCAN single point (10 atoms, 480 k-points): 24 s on 16 vCPUs (Intel Xeon).", "Together these used 53 vCPU-minutes."]}}